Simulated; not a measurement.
{"material": "amorphous Si₀.₉La₀.₁O₁.₁₉N₀.₅₁ on 4H-SiC", "family": "amorphous insulators on GaN and silicon carbide", "design": {"channel": "4H-SiC", "host": "Si", "guest": "La", "share": 0.1, "nitrogen": 0.3}, "what": "band alignment of amorphous Si₀.₉La₀.₁O₁.₁₉N₀.₅₁ on 4H-SiC(0001)", "method": "The line-up is the mean of 10 stacks in r²SCAN, and the insulator's edges are the median of 6 vibrating cells in dielectric-dependent PBE0. All were quenched with the learned potential PET-MAD. The channel's edges are HSE06's, with spin–orbit coupling. The code is our DFT code, but for the channel's lattice and spin–orbit shift and the permittivity, which are VASP's. The interfaces are abrupt, with no interlayer. A stack has a gap if r²SCAN gives it over 0.3 eV at its one k-point. The others are averaged in, and the barriers are unsound if they are the majority. The optical permittivity is from r²SCAN in VASP.", "check_against_measurements": {"summary": "Barriers for holes were compared with 18 photoemission values from three groups, mostly of simple oxides on GaN. A change of insulator within one group's values was 0.63 eV off, against 1.03 eV for predicting no change, but among the metal oxides alone it was hardly better than predicting no change. Barriers for electrons failed the same check (1.6 eV off, no better than no change), and oxynitrides, the interface's own dipole and the other properties are unchecked.", "properties": {"barrier for holes": {"bar": "missed, with an error in a change of 0.63 eV, where 0.5 was allowed and predicting no change gives 1.03", "least_change_taken_as_resolved": "0.65 eV"}}, "failed": {"barrier for electrons": "an error in a change of 1.63 eV, against a bar of 0.50 and 1.60 for predicting no change"}}, "known_limit": "Against 12 measured cases on GaN and SiC, ten of this method's conduction edges were within about 0.8 eV, as often high as low. MgO's was about 3 eV too low, and that of an oxide of Al and Ti 1.5 eV too high. So a change in the barrier for electrons between insulators was no better than predicting none.", "caveats": ["By our own rule, a cell is partly crystallised if its cations' strongest Bragg peak is over half a perfect crystal's. Glassy ones have 0.15 to 0.4 of it, and some lie between.", "The hybrid's gaps of these glasses can miss those of real films by about 2 eV either way. Silica's is 9.9 eV against a measured 8.9 (Afanas'ev and Stesmans, 2000), and MgO's barriers on GaN are 2.3 eV for holes and 0.1 for electrons, against a measured 1.2 and 2.8 (Supardan and colleagues, 2019)."], "against_photoemission": "This very pair wasn't compared. In the check's SiO₂ on 4H-SiC, the insulator's conduction edge over the channel's valence edge is 0.13 eV above one group's measured value, and the barrier for holes is 0.88 eV above one group's measured value. Nitrogen moves the valence edge, and this design may miss by another amount.", "percent_of_stacks_with_a_gap": 100.0, "channel_gap_ev": 3.137, "values": {"electron_barrier_ev": 2.252, "hole_barrier_ev": 1.147, "insulator_gap_ev": 6.536, "density_g_cm3": 2.87, "optical_permittivity": 2.821}, "standard_errors_of_sampling": {"electron_barrier_ev": 0.197, "hole_barrier_ev": 0.182, "insulator_gap_ev": 0.142, "density_g_cm3": 0.039, "optical_permittivity": 0.034}, "partly_crystallised_but_counted_with_the_rest": {"stacks": "0 of 10", "cells_of_the_glass": "0 of 6"}, "definitions": "The barrier for holes is the channel's valence edge less the insulator's, and that for electrons is the insulator's conduction edge less the channel's. By our own rule, the glass's valence edge passes over one filled level for every 20 anions, which in oxides usually puts it 0.2 to 0.7 eV under the highest, and with nitrogen can put it further. Its conduction edge passes over up to as many empty levels that are spread over fewer than ten atoms.", "run_times": ["r²SCAN and HSE06 on the channel's crystal in our DFT code (8 atoms): 8 s on 16 vCPUs (Intel Xeon).", "melt, quench and vibrations of the glass with PET-MAD, 6 runs (116 atoms): 2,713 to 3,152 s each on 4 vCPUs (AMD EPYC).", "r²SCAN relaxation of the glass in our DFT code, 6 runs (116 atoms): 167 to 418 s each on 16 vCPUs (AMD EPYC, Intel Xeon).", "levels of the glass in our DFT code, once with HSE06 and twice with dielectric-dependent PBE0, 6 runs (116 atoms): 195 to 285 s each on 16 vCPUs (AMD EPYC).", "melt and quench of the insulator on the channel with PET-MAD, 10 runs (289 atoms): 888 to 1,805 s each on 16 vCPUs (AMD EPYC, Intel Xeon).", "r²SCAN relaxation of the stack in our DFT code, 10 runs (385 atoms): 167 to 795 s each on 16 vCPUs (AMD EPYC, Intel Xeon)."]}